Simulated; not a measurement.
{"formula": "BaSnF4", "space_group": "P4/nmm", "property": "refractive index and optical absorption", "method": {"name": "r²SCAN+rVV10 by independent particles, moved to HSE06's gap, without excitons, local fields, phonons or spin–orbit coupling", "program": "dft", "known_error": "In our tests on 54 crystals with direct gaps over 1.2 eV, it missed the refractive index measured below the gap by 3% on average, while Abbe numbers were about a quarter too high, and absorption near the edge was often only half the measured."}, "notes": ["Local fields would lower the index and the absorption most for light polarised perpendicular to its layers. In our tests on four layered semiconductors, that index less the one within the layers was 0.2 to 0.6 too high, so a large birefringence may be half the real one, and a small one many times too small or of the wrong sign.", "The onsets rest on HSE06's gap, which is too narrow in such halides, and leave out excitons, which lower a real edge and so take back part of that error. In our tests on five, that gap lay from 1.5 eV under the measured edge of absorption to 0.3 above it.", "The remaining notes are on the crystal's structure and ground state.", "The gap of a halide in r²SCAN+rVV10 is typically 25 to 35% too narrow, by our tests."], "values": {"refractive_index_at_long_wavelengths": 1.77, "electronic_permittivity": 3.13, "refractive_index_at_589_nm": 1.81, "refractive_index_at_589_nm_by_polarisation": {"across c": 1.84, "along c": 1.75}, "birefringence_at_long_wavelengths": 0.076, "birefringence_at_589_nm": 0.098, "abbe_number": 23, "onset_of_direct_absorption_at_1_per_μm_eV": 4.51, "onset_above_band_gap_eV": 0.11, "onset_of_direct_absorption_at_10_per_μm_eV": 4.53, "direct_absorption_at_589_nm_per_μm": 0, "efficiency_of_an_ideal_solar_cell_0.5_μm_thick_by_direct_absorption_percent": 0.0}, "structure": {"origin_choice": 2, "cell": {"a": 4.307, "c": 10.823}, "sites": [["Ba", "2c", 0.25, 0.25, 0.1367], ["Sn", "2c", 0.25, 0.25, 0.6199], ["F", "2a", 0.75, 0.25, 0], ["F", "2c", 0.25, 0.25, 0.8116], ["F", "4f", 0.75, 0.25, 0.3186]], "relaxed_in": "r²SCAN+rVV10", "starting_structure": "a calculated one from the Materials Project"}, "ground_state": {"method": "r²SCAN+rVV10", "program": "dft", "energy_above_hull_meV_per_atom": 0, "magnetic_order": "none"}, "notes_on_the_results": {"notes": ["Every transition is moved up by 0.59 eV, which makes the least direct gap 4.51 eV, as in HSE06. The band gap in HSE06 is 4.40 eV, and without phonons nothing is absorbed between the two.", "The transition across r²SCAN+rVV10's least direct gap, at M, is allowed: its Kane energy 2|p|²/m is 4.0 eV, as a mean over polarisations (6.1 across c and 0.00 along c). Several states lie at each end, and the Kane energy is summed over those at one end.", "Some polarisation reaches 1 per μm at 4.51 eV, and at 5.25 eV all of them do, a spread of 0.73 eV. By axis, it is first reached at 4.51 eV across c and 5.25 eV along c.", "Up to 12 eV, the mean ε₂, smoothed, has peaks of 4.8 at 5.2 eV, 3.3 at 6.5 eV, 1.7 at 9.2 eV and 3.4 at 11.6 eV."]}, "run_times": {"this_property": ["HSE06 single point with band energies (12 atoms, 36 k-points, bands at 3 k-points): 23 s on 16 vCPUs (AMD EPYC).", "r²SCAN+rVV10 single point with independent-particle optics, 2 runs (12 atoms, 100 k-points): 17 s (1 k-point for the optics, 33 empty bands) and 5.3 min (52 empty bands) on 4 vCPUs (Intel Xeon).", "Together these used 28 vCPU-minutes."]}}